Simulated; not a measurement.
{"formula": "HgCr2S4", "space_group": "Fd-3m", "property": "the optical frequencies, with the atoms that move in each", "method": {"name": "lattice dynamics at Γ, starting from the crystal as relaxed in r²SCAN+D4", "program": "our DFT code", "run_in": "r²SCAN+D4", "as_run": ["Our DFT code calculated the vibrations at Γ from displacements in r²SCAN+D4, for the relaxed crystal, in its magnetic order."], "in_general": "The harmonic frequencies at the zone centre of the primitive cell are calculated in the ground state's own method and magnetic order, for a metal or an insulator. They leave out the longitudinal shift, anharmonicity and the rest of the zone, so they can't show that a crystal is stable. Against 15 or more crystals' measurements, r²SCAN's and HSE06's highest frequency was typically 2 or 3% off, more if soft. Our DFT code gives the force constants, or VASP the forces on displaced atoms, from which our own scripts take them. The scripts impose the crystal's symmetry and the acoustic sum rule, and find the modes."}, "notes": ["Our DFT code calculated the vibrations at Γ from displacements in r²SCAN+D4, for the relaxed crystal, in its magnetic order."], "structure": {"origin_choice": 2, "cell": {"a": 10.254}, "sites": [["Hg", "8a", 0.125, 0.125, 0.125], ["Cr", "16d", 0.5, 0.5, 0.5], ["S", "32e", 0.2657, 0.2657, 0.2657]], "relaxed_in": "r²SCAN+D4", "starting_structure": "a calculated one from the Materials Project"}, "values": {"lowest_optical_vibration_at_Γ_in_cm⁻¹": 65, "highest_vibration_at_Γ_without_the_longitudinal_shift_in_cm⁻¹": 389}, "notes_on_the_results": {"notes": ["Optical vibrations at Γ in cm⁻¹, each with the element that has the largest share of its kinetic energy: 65 (×3, 97% Hg), 74 (×3, 47% Hg), 131 (×3, 55% Cr), 208 (×2, 76% Cr), 238 (×3, 63% Cr), 238 (×3, 100% S), 256 (×2, 100% S), 272 (×3, 99% S), 299 (×2, 76% S), 301 (×3, 55% S), 307 (87% Cr), 323 (×3, 52% Cr), 338 (×3, 98% S), 364 (×3, 64% S), 383 (87% S), 389 (100% S). In a polar crystal these are the transverse frequencies.", "Each element's frequency in cm⁻¹, if one of its atoms moved in every primitive cell, all in step, with the other atoms held, as a root mean square over sites and directions: Hg 84, Cr 254 and S 284. The root mean square of all the frequencies at Γ, with the three acoustic ones as zero, is 256 cm⁻¹."]}, "run_times": {"this_calculation": ["Our DFT code, r²SCAN+D4 finite-difference Γ-point phonons with their ground state (14 atoms, 5×5×5 k-mesh, spin-polarised): 66 s on 16 vCPUs (AMD EPYC)."]}}